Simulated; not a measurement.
{"formula": "LaY3Al8", "space_group": "P3m1", "property": "orbital make-up of the electronic states", "method": {"name": "r²SCAN, with Löwdin's projections of the states", "program": "our DFT code", "known_error": "In our tests on 61 crystals, our DFT code and VASP agreed within 0.05 eV on a centre and 1 point on a share nine times in ten, but another choice of orbitals often changes a share by 10 to 60% of itself, and typically moves a centre by 0.1 eV, or by 0.3 for an early metal's d and 0.7 for a metal's p."}, "notes": ["Our DFT code projects the states on free atoms' orbitals, made orthogonal by Löwdin's method, and our own script averages over energy, so counts and shares are approximate.", "A shell's centre is the mean energy of the middle 80% of its filled states, over all its element's atoms, and its marks are the means around their 10% and 90% points. Its count includes its share of the bonds, so a formally empty shell has one too.", "Energies are from the Fermi level, and states are counted down to −12 eV, or −17 for La 5d, Y 4d and Al 3p. A shell may have gaps between its marks, so its centre is a mean and needn't be a level. Weight in a distant band can pull a mark far out, and the centre too.", "Densities of states are of both spins, and are converged to about 5%, except beside narrow peaks and in dips. Those at the Fermi level are averaged over about 0.1 eV, so beside a steep edge they take in its tail.", "The rest of the states lies in shells that aren't named, such as most elements' outer s, or in no orbital, as between the atoms. Most metals' empty p shells aren't projected on, so their neighbours' counts and shares take in part of that weight.", "The d shells of La and Y are wide enough to take in part of the neighbours' states, so their weight in the filled states and at the Fermi level can be too high.", "The f shell of La is empty in the free atom, so its count is mixed in from other states, and its weight in the filled states and at the Fermi level depends much on the projection."], "caution": "The crystal's structure or ground state is in some doubt; see the notes after the results.", "values": {"filled_shells": {"La 5d": {"electrons_per_atom": 2.5, "centre_eV": -2.0, "lower_mark_eV": -5.4, "upper_mark_eV": -0.3}, "La 4f": {"electrons_per_atom": 0.2, "centre_eV": -1.31, "lower_mark_eV": -3.7, "upper_mark_eV": -0.2}, "Y 4d": {"electrons_per_atom": 2.2, "centre_eV": -1.81, "lower_mark_eV": -5.5, "upper_mark_eV": -0.2}, "Al 3p": {"electrons_per_atom": 2.2, "centre_eV": -3.0, "lower_mark_eV": -7.0, "upper_mark_eV": -0.6}}, "states_at_the_fermi_level_per_eV_per_atom": 0.54, "mean_states_per_eV_per_atom_in_ranges_from_the_fermi_level": {"−1.5 to 0 eV": 0.57, "−0.3 to 0 eV": 0.64, "0 to 0.3 eV": 0.42, "0 to 1.5 eV": 0.49}, "shares_at_the_fermi_level_percent": {"Y 4d": 41, "Al 3p": 34, "La 5d": 13, "La 4f": 1, "the rest": 11}, "states_at_the_fermi_level_per_eV_per_atom_of_its_element": {"La 5d": 0.82, "La 4f": 0.078, "Y 4d": 0.9, "Al 3p": 0.28}}, "structure": {"cell": {"a": 5.579, "c": 9.261}, "sites": [["La", "1a", 0, 0, 0], ["Y", "1a", 0, 0, 0.3631], ["Y", "1b", "1/3", "2/3", 0.4977], ["Y", "1b", "1/3", "2/3", 0.8639], ["Al", "1c", "2/3", "1/3", 0.4346], ["Al", "1c", "2/3", "1/3", 0.9298], ["Al", "3d", 0.4965, 0.5035, 0.1879], ["Al", "3d", 0.8368, 0.1632, 0.6775]], "relaxed_in": "r²SCAN", "starting_structure": "a calculated one from the Alexandria database"}, "ground_state": {"method": "r²SCAN", "program": "our DFT code", "energy_above_hull_meV_per_atom": 28, "magnetic_order": "none"}, "notes_on_the_results": {"notes": ["Within 1.5 eV of the Fermi level the density of states, per eV and atom and averaged over about 0.1 eV, is highest (0.76) at +1.35 eV. Within 1.5 eV of the Fermi level it is lowest (0.30) at +0.50 eV.", "The remaining notes are on the crystal's structure and ground state.", "Another structure of this formula, one from Alexandria in space group R3m, lies 13 meV per atom below the crystal."]}, "run_times": {"this_property": ["Our DFT code, r²SCAN single point with density of states (12 atoms, 256 k-points, 1,372-point k-mesh for the density of states): 29 s on 16 vCPUs (Intel Xeon)."]}}